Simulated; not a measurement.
{"formula": "Ba3P6O6N8", "space_group": "P-3", "property": "Seebeck coefficient against doping and temperature", "of": {"carriers": "electrons"}, "method": {"name": "Boltzmann equation at a constant relaxation time, on HSE06's bands with spin–orbit coupling, as our own script fitted them to its levels and r²SCAN's", "program": "The DFT code and BoltzTraP2 26.3.1"}, "notes": ["BoltzTraP2 interpolated the bands from 141 k-points that symmetry leaves distinct, and misses further points near the edges by about 2 meV.", "Each mass is that of one parabolic band with as many electrons and the same conductivity or Seebeck coefficient.", "The values without an axis are for grains of all orientations side by side.", "While one sign of carrier conducts, the coefficient depends on how the relaxation time changes with energy, and not on its length. The second set of values has scattering in proportion to the density of states, which in doped crystals missed measurements by more, nearly always falling short, and sometimes had the wrong sign.", "The highest power factor is sought among the dopings of 10¹⁷ to 10²¹ per cm³ that give the coefficient the carriers' own sign, and leave the Fermi level within 0.5 eV of the gap.", "Doping only moves the Fermi level in the static crystal's bands, which is crude at 10²¹ per cm³. Phonon drag and polarons are left out, and whether the crystal can be so doped or so heated isn't calculated.", "The remaining notes are on the crystal's structure and ground state.", "The gap in r²SCAN is typically 20 to 30% too narrow, by our tests."], "caution": "Some of these results are doubtful; see the notes after them.", "structure": {"cell": {"a": 7.419, "c": 6.333}, "sites": [["Ba", "1a", 0, 0, 0], ["Ba", "2d", "1/3", "2/3", 0.1146], ["P", "6g", 0.1763, 0.4002, 0.6027], ["O", "6g", 0.0772, 0.3679, 0.8211], ["N", "2d", "1/3", "2/3", 0.5724], ["N", "6g", 0.0229, 0.3283, 0.4019]], "relaxed_in": "r²SCAN", "starting_structure": "a measured one from the Crystallography Open Database"}, "values": {"net_doping_per_cm3": [1e+18, 1e+19, 1e+20, 1e+21], "seebeck_coefficient_microvolt_per_K": {"300 K": [-605, -409, -227, -82], "600 K": [-704, -506, -310, -124], "900 K": [-745, -547, -349, -154]}, "seebeck_coefficient_with_scattering_by_density_of_states_microvolt_per_K": {"300 K": [-505, -309, -129, -27], "600 K": [-623, -425, -233, -76], "900 K": [-686, -488, -292, -113]}, "seebeck_coefficient_by_axis_microvolt_per_K": {"a": {"300 K": [-603, -406, -224, -77], "600 K": [-699, -501, -304, -116], "900 K": [-737, -539, -341, -144]}, "c": {"300 K": [-611, -415, -234, -93], "600 K": [-717, -519, -323, -138], "900 K": [-761, -563, -365, -172]}}, "conductivity_over_relaxation_time_1e18_per_ohm_m_s": {"300 K": [0.023, 0.23, 2.2, 17], "600 K": [0.016, 0.16, 1.6, 13], "900 K": [0.012, 0.12, 1.2, 10]}, "conductivity_over_relaxation_time_by_axis_1e18_per_ohm_m_s": {"a": {"300 K": [0.025, 0.25, 2.4, 17], "600 K": [0.017, 0.17, 1.6, 13], "900 K": [0.012, 0.12, 1.2, 9.8]}, "c": {"300 K": [0.02, 0.2, 2.0, 16], "600 K": [0.015, 0.15, 1.5, 13], "900 K": [0.012, 0.12, 1.2, 11]}}, "fermi_level_above_the_conduction_band_bottom_eV": {"300 K": [-0.11, -0.05, 0.02, 0.12], "600 K": [-0.3, -0.18, -0.06, 0.09], "900 K": [-0.51, -0.33, -0.15, 0.05]}, "conductivity_mass_in_electron_masses": {"300 K": [1.2, 1.2, 1.3, 1.7], "600 K": [1.7, 1.7, 1.8, 2.2], "900 K": [2.3, 2.3, 2.4, 2.8]}, "seebeck_mass_in_electron_masses": {"300 K": [2.4, 2.4, 2.6, 2.9], "600 K": [2.6, 2.6, 2.6, 2.3], "900 K": [2.3, 2.3, 2.3, 2.1]}, "highest_power_factor_over_relaxation_time_1e10_W_per_m_K2_s": {"300 K": 15, "600 K": 23, "900 K": 25}, "doping_at_that_power_factor_per_cm3": {"300 K": 4e+20, "600 K": 5e+20, "900 K": 7e+20}, "seebeck_coefficient_at_that_power_factor_microvolt_per_K": {"300 K": -139, "600 K": -182, "900 K": -190}, "gap_of_these_bands_eV": 6.03}, "ground_state": {"method": "r²SCAN", "program": "dft", "energy_above_hull_meV_per_atom": 0, "magnetic_order": "none"}, "notes_on_the_results": {"notes": ["The bands are r²SCAN's, corrected by a fit to HSE06's own levels at 34 k-points. Near the edges the fit misses a point that is left out of it by about 1 meV, on average.", "The bands have a gap of 6.03 eV, against a gap of 5.14 eV in r²SCAN with spin–orbit coupling.", "Within 0.3 eV of their bottom, the conduction bands have minima at a point near k = (0.67, −0.33, 0.42) (2 valleys), at M (3 valleys, 0.06 eV higher) and at Γ (one valley, 0.10 eV higher). Here k is in the reciprocal axes of the conventional cell. Valleys with a barrier of under 15 meV between them count as one."], "on_the_method": {"known_error": "In our only tests with gaps over 1 eV in r²SCAN, on three oxides and TiCoSb, whose gaps reach 2.2 eV, it fell short of all 14 measured coefficients, typically by a third."}}, "run_times": {"this_property": ["r²SCAN+SOC single point with band energies, 5 runs (23 atoms, 36 k-points): from 13 s (bands at 4 k-points) to 50 s (bands at 72 k-points) on 16 vCPUs (AMD EPYC), summing to 2.6 min.", "Gaussian-process model of a hybrid's correction to the bands, 3 runs: 1 to 2 s each on 4 vCPUs (AMD EPYC), summing to 5 s.", "HSE06+SOC single point with band energies, 2 runs (23 atoms, 12 k-points, light settings): 2.8 min (bands at 12 k-points) and 4.1 min (bands at 18 k-points) on 16 vCPUs (AMD EPYC).", "BoltzTraP2, band interpolation and Boltzmann transport (23 atoms, 14 bands, 141 irreducible k-points): 5 s on 4 vCPUs (AMD EPYC).", "BoltzTraP2, band interpolation and search for valleys (23 atoms, 14 bands, 141 irreducible k-points): 3 s on 4 vCPUs (AMD EPYC).", "Together these used 2.5 vCPU-hours."]}}